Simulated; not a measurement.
{"formula": "LaPtCuAl2", "space_group": "P4/nmm", "property": "optical response and colour of a metal", "method": {"name": "r²SCAN", "program": "dft", "known_error": "In our tests on 21 metals, its reflectance near 633 nm missed the measured one by 4 percentage points in the median, but by 19 to 28 in copper, TiN and AuAl₂, and in an earlier test by 38 in VN."}, "notes": ["The spectrum is that of independent particles, without local fields or spin–orbit coupling. The free electrons' damping isn't calculated, but taken as 0.1 eV. The transitions between bands are smeared by 0.1 eV, and their lifetimes, which would smooth peaks and dips, are left out.", "A reflectance is a flat surface's at normal incidence, and the colour is that of its mirror reflection in daylight. They and ε are means over polarisations. The film is free-standing and has that mean ε, and the sunlight is AM1.5G. The sphere is far smaller than the wavelength, and a value for a range is a mean over photon energy.", "r²SCAN puts the filled d bands of Cu too high, so any transitions from them begin too low, in a true metal by some tenths of an eV. r²SCAN misplaces the f levels of La, so the transitions from or to them are unreliable.", "The lowest plasmon is taken as the first energy at which ε₁ rises through zero with an ε₂ under 2, or under 5 if that zero is sharp. The strongest peak of energy loss can lie far higher. Over 8 eV ε₁ often grazes zero, so the plasmon can be many eV wide, and another zero could have counted. Its energy hasn't been tested against measurement."], "structure": {"origin_choice": 2, "cell": {"a": 4.365, "c": 10.077}, "sites": [["La", "2c", 0.25, 0.25, 0.2435], ["Pt", "2c", 0.25, 0.25, 0.6317], ["Cu", "2a", 0.75, 0.25, 0], ["Al", "2b", 0.75, 0.25, 0.5], ["Al", "2c", 0.25, 0.25, 0.8806]], "relaxed_in": "r²SCAN", "starting_structure": "a calculated one from the Open Quantum Materials Database"}, "values": {"unscreened_plasma_energy_of_free_electrons_eV": 4.55, "least_unscreened_plasma_energy_over_polarisations_eV": 3.25, "polarisation_of_plasmon_and_onset": "across c", "lowest_plasmon_eV": 13.62, "interband_onset_eV": null, "reflectance_percent": {"450 nm": 50, "550 nm": 57, "633 nm": 65, "650 nm": 67}, "permittivity_at_633_nm": {"ε1": -9.2, "ε2": 12}, "interband_ε2": {"0.5 eV": 75, "0.75 eV": 43, "1 eV": 35, "1.25 eV": 29, "1.5 eV": 22, "2 eV": 11, "3 eV": 6.7, "5 eV": 7.8}, "plasmonic_quality_−ε1/ε2_at_633_nm": 0.79, "colour_CIELAB": {"L*": 80, "a*": 4, "b*": 8, "C*": 9}, "sunlight_absorbed_by_an_opaque_piece_percent": 36, "daylight_through_a_10_nm_film_percent": 37, "width_of_hyperbolic_range_eV": 0.0, "absorption_of_a_small_sphere_in_water_um2_per_um3": {"400 to 700 nm": 27, "700 to 1350 nm": 4.8}, "mean_interband_ε2_from_800_to_2500_nm": 37}, "ground_state": {"method": "r²SCAN", "program": "dft", "energy_above_hull_meV_per_atom": 22, "magnetic_order": "none"}, "notes_on_the_results": {"notes": ["The free electrons' plasma energy is 4.55 eV (5.1 across c and 3.2 along c). The plasmon is given for light polarised across c, where the crystal conducts best. That polarisation's ε₁ first rises through zero at 3.20 eV, but with an ε₂ of 6.3 that is too damped to count as a plasmon. The lowest zero that is sharp, or has little loss, is the plasmon at 13.62 eV.", "For light polarised across c, the ε₂ of the transitions between bands is already over 1 at 0.3 eV, the lowest energy that is looked at, so no onset is given. A clear window, in which it stays under 1 just above the plasmon, is looked for only where the plasmon lies under 5 eV.", "Between 0.5 and 5 eV, a small sphere of it in water absorbs with its most prominent peak at 3.00 eV, where its cross-section for each volume is 45 μm² per μm³ and ε is −2.3 + 6.2i for the polarisation that absorbs most. By 5 eV that cross-section has risen further, to 60. The sphere's plasmon needs ε₁ near −3.5 and a small ε₂.", "From 4.42 eV to 4.96 eV, ε₁ is negative for one polarisation and positive for another, and that is the widest of several such stretches. But to count as hyperbolic it has to be larger in size than ε₂ in both, and no such range is 0.05 eV wide. Within that stretch it comes nearest at 4.79 eV, where ε is 1.4 + 8.7i across c and −1.2 + 7.3i along c."]}, "run_times": {"this_property": ["r²SCAN single point with independent-particle optics (10 atoms, 294 k-points, 147-point k-mesh for the optics, 148 bands, k·p interpolation between the k-points): 77 s on 4 vCPUs (AMD EPYC)."]}}